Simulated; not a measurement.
{"material": "amorphous Ta₈₇Hf₁₃ oxide", "family": "optical oxide films and glasses", "design": {"base": "Ta", "second": "Hf", "second_percent": 13, "third": null, "third_percent": 0, "fourth": null, "fourth_percent": 0}, "nominal_atomic_percent": {"Hf": 3.78, "O": 70.89, "Ta": 25.33}, "method": "One cell of this glass, which learned potentials quenched from the melt and DFT then relaxed. One cell's values scatter about the glass's. Springs kept the hot anions from pairing. So fast a quench leaves more disorder than a real glass has, and the composition may really crystallise or unmix. VASP then calculated the cells in r²SCAN+rVV10 at one k-point, without spin. A cell counts as relaxed if no force is over 0.15 eV/Å. A learned potential proposes how the ions follow a strain or a field, and directions in which it slides are pinned. That can leave one cell's modulus a fifth too high. The moduli are Voigt's averages, an upper bound. Neighbours are counted within 1.32 times the cation's usual distance to its three nearest anions, and their means are over the cations. The mean bond length averages each kind of bond's median. The formation energy is from the elements' crystals and molecules, whose runs had their own cutoff and k-meshes, with no correction. The electrons' responses are plain r²SCAN's. The spectrum is of independent electrons on a finer mesh, with the empty bands raised by HSE06's shift. Tauc's line is fitted where α is 30,000 to 200,000 per cm, and no gap is given where it ends well below the cells' lowest transitions. The index is at 633 nm, from ε∞ in a finite field, with that spectrum's dispersion.", "check_against_measurements": {"summary": "Against measurements on dense films and bulk glasses of oxides and oxynitrides, this method's mean error, and its root-mean-square error in a change, were: density 1% low and 5% (45 cases); Young's modulus 18% low and 21% (29 cases); index 1% high and 3% (34 cases); dielectric constant κ 3% low and 37% (76 cases); Tauc gap 13% low and 23% (31 cases, and 1 with no value). Over amorphous materials of all sorts, they were 1% high and 2% for 50 bond lengths, and 1% high and 13% for 53 coordination numbers. No formation energy or thermal conductivity was compared.", "properties": {"density": {"bar": "met", "least_change_taken_as_resolved": "12%"}, "Young's modulus": {"bar": "missed, with an error in a change of 21% (23% among films), against a bar of 11% and 64% for predicting no change", "least_change_taken_as_resolved": "26%"}, "refractive index": {"bar": "missed, with an error in a change of 4.1% among films, against a bar of 3.5% and 19% for predicting no change", "least_change_taken_as_resolved": "7%"}, "dielectric constant κ": {"bar": "missed, with an error in a change of 37% (45% among films), against a bar of 15% and 90% for predicting no change", "least_change_taken_as_resolved": "57%"}, "Tauc gap": {"bar": "missed, with an error in a change of 23%, against a bar of 9% and 39% for predicting no change", "least_change_taken_as_resolved": "26%"}, "mean bond length": {"bar": "missed, with an error in a change of 2.7% among films, against a bar of 2% and 22% for predicting no change", "least_change_taken_as_resolved": "4%"}, "mean coordination number": {"bar": "missed, with an error in a change of 13% (15% among films), against a bar of 10% and 69% for predicting no change", "least_change_taken_as_resolved": "17%"}}}, "atoms_in_the_cell": {"Hf": 4, "O": 73, "Ta": 26}, "density_g_per_cm3": 7.473, "youngs_modulus_gpa": 108.265, "mean_coordination": 5.8, "mean_bond_length_angstrom": 1.979, "formation_energy_ev_per_atom": -3.102, "static_dielectric_constant": 18.343, "refractive_index": 2.08, "tauc_gap_ev": 4.626, "bulk_modulus_gpa": 92.157, "shear_modulus_gpa": 41.506, "electronic_dielectric_constant": 4.151, "hse06_gap_between_levels_at_gamma_ev": 4.676, "failures": [], "structure_from_the_learned_potential": {"cubic_cell_side_angstrom": 11.493, "positions_angstrom": {"Hf": [[6.842, 8.323, 9.683], [5.89, 10.366, 7.424], [7.285, 6.922, 6.184], [0.941, 5.087, 0.669]], "O": [[0.249, 8.455, 1.165], [9.554, 3.872, 3.932], [1.397, 6.121, 2.514], [7.114, 4.862, 6.753], [3.94, 6.914, 2.126], [9.522, 3.375, 0.006], [1.239, 3.638, 3.887], [6.513, 0.837, 7.524], [1.541, 1.698, 1.612], [1.949, 4.745, 7.101], [9.77, 1.614, 2.346], [9.569, 9.212, 7.27], [8.283, 1.646, 4.784], [6.233, 0.77, 3.37], [4.567, 4.832, 7.67], [9.013, 7.629, 1.33], [8.921, 6.653, 7.303], [0.843, 6.437, 4.892], [3.103, 0.287, 3.742], [8.203, 8.125, 4.795], [4.534, 10.276, 6.002], [2.833, 0.069, 11.365], [2.169, 8.717, 3.682], [6.17, 6.512, 9.052], [0.934, 3.513, 10.978], [3.456, 5.204, 4.604], [7.542, 2.677, 2.331], [2.714, 4.199, 1.348], [6.615, 7.606, 2.626], [4.696, 9.463, 3.241], [7.498, 10.294, 9.816], [3.677, 2.645, 10.627], [3.312, 8.941, 0.705], [8.537, 2.897, 6.838], [10.068, 0.01, 5.864], [8.254, 4.77, 9.37], [5.036, 0.419, 10.041], [1.938, 6.721, 0.101], [5.981, 7.918, 11.465], [9.243, 0.703, 8.262], [7.602, 10.64, 6.121], [10.96, 9.059, 4.907], [8.849, 10.595, 3.708], [0.771, 1.079, 4.487], [5.368, 4.516, 2.401], [6.293, 3.274, 4.667], [5.922, 3.546, 9.777], [2.796, 7.576, 6.353], [7.937, 11.406, 1.23], [9.668, 9.874, 11.385], [7.454, 1.524, 10.689], [5.28, 6.745, 5.957], [0.423, 1.997, 7.034], [10.905, 4.54, 5.833], [10.139, 6.487, 3.512], [10.648, 5.872, 11.197], [8.796, 7.756, 9.861], [10.991, 5.457, 8.515], [1.322, 1.303, 9.661], [4.924, 9.54, 9.281], [11.256, 8.141, 9.782], [10.243, 0.735, 10.621], [11.055, 4.359, 2.035], [7.775, 5.649, 4.554], [1.714, 10.276, 5.735], [8.269, 5.115, 1.888], [5.288, 2.031, 1.127], [0.237, 11.108, 7.984], [0.28, 7.808, 7.139], [6.769, 8.573, 7.546], [3.758, 2.794, 3.442], [10.71, 3.062, 8.909], [5.438, 10.268, 0.808]], "Ta": [[0.276, 4.084, 7.364], [11.055, 1.097, 8.976], [3.671, 5.898, 6.319], [9.203, 9.625, 5.352], [0.398, 0.208, 6.15], [10.228, 8.147, 11.389], [9.918, 4.528, 10.003], [5.24, 8.402, 1.645], [8.499, 11.415, 10.937], [8.18, 0.683, 2.985], [4.209, 10.374, 10.94], [3.436, 10.123, 4.436], [10.198, 7.715, 8.196], [1.946, 7.826, 1.601], [8.013, 3.75, 5.199], [5.641, 2.519, 2.977], [2.105, 1.977, 11.21], [11.336, 5.077, 3.934], [3.664, 5.069, 2.69], [8.21, 0.981, 6.734], [5.611, 2.006, 10.795], [1.988, 1.975, 3.363], [8.34, 6.693, 2.829], [9.313, 3.417, 1.883], [1.108, 8.155, 5.495], [6.31, 4.815, 8.477]]}}, "structure_relaxed_by_dft": {"cubic_cell_side_angstrom": 11.354, "positions_angstrom": {"Hf": [[6.691, 8.014, 9.618], [5.85, 10.309, 7.699], [7.158, 6.879, 6.102], [0.893, 5.193, 0.593]], "O": [[0.163, 8.369, 1.27], [9.485, 3.829, 3.902], [1.484, 6.006, 2.489], [6.936, 4.8, 6.602], [3.854, 6.891, 2.099], [9.446, 3.239, 0.005], [1.255, 3.557, 3.871], [6.391, 0.936, 7.365], [1.514, 1.61, 1.574], [1.927, 4.658, 6.996], [9.739, 1.568, 2.415], [9.426, 9.032, 7.287], [8.07, 1.629, 4.742], [6.106, 0.761, 3.126], [4.484, 4.819, 7.532], [8.814, 7.683, 1.343], [8.749, 6.468, 7.241], [0.939, 6.421, 4.829], [3.203, 0.394, 3.873], [8.264, 8.022, 4.793], [4.635, 10.186, 6.066], [3.442, 0.61, 11.261], [2.18, 8.672, 3.678], [6.002, 6.195, 9.219], [0.817, 3.674, 10.663], [3.407, 5.097, 4.492], [7.5, 2.661, 2.226], [2.583, 4.036, 1.134], [6.54, 7.503, 2.819], [4.716, 9.443, 3.212], [7.278, 10.09, 9.442], [3.559, 2.936, 10.173], [3.096, 9.091, 0.743], [8.49, 2.936, 6.783], [9.826, 0.146, 5.943], [8.096, 4.555, 9.274], [4.846, 0.13, 9.334], [1.944, 6.795, 0.13], [5.986, 7.667, 0.137], [9.018, 0.639, 8.402], [7.512, 10.474, 6.232], [11.042, 9.49, 5.194], [8.696, 10.448, 3.7], [0.754, 0.949, 4.467], [5.249, 4.573, 2.23], [6.157, 3.298, 4.459], [5.796, 2.998, 9.104], [2.826, 7.581, 6.391], [7.981, 11.32, 1.074], [9.432, 9.732, 10.999], [7.039, 1.322, 10.462], [5.19, 6.665, 5.713], [0.43, 1.887, 7.009], [10.786, 4.528, 5.779], [10.123, 6.481, 3.452], [10.428, 5.843, 11.121], [8.677, 7.49, 9.775], [10.852, 5.359, 8.447], [1.266, 1.241, 9.847], [4.794, 9.089, 9.38], [11.158, 7.994, 9.687], [10.128, 0.759, 10.583], [11.002, 4.328, 2.011], [7.71, 5.585, 4.473], [1.943, 10.138, 5.82], [8.276, 5.086, 1.831], [5.219, 2.214, 0.869], [0.26, 10.885, 7.941], [0.236, 7.629, 7.032], [6.564, 8.338, 7.521], [3.679, 2.828, 3.203], [10.53, 2.969, 8.798], [5.483, 10.085, 0.679]], "Ta": [[0.282, 3.946, 7.28], [10.97, 1.044, 8.917], [3.615, 5.824, 6.213], [9.039, 9.618, 5.436], [0.368, 11.326, 6.059], [10.058, 8.053, 11.257], [9.788, 4.431, 9.91], [5.246, 8.224, 1.752], [8.356, 11.325, 10.514], [8.073, 0.632, 2.836], [4.138, 10.191, 10.832], [3.564, 10.067, 4.538], [10.051, 7.491, 8.152], [1.907, 7.862, 1.697], [7.868, 3.697, 5.091], [5.586, 2.533, 2.715], [2.12, 2.311, 11.143], [11.272, 5.036, 3.915], [3.51, 4.931, 2.599], [8.113, 1.055, 6.712], [5.156, 1.748, 10.373], [1.96, 1.875, 3.342], [8.309, 6.626, 2.827], [9.289, 3.345, 1.886], [1.205, 8.118, 5.53], [6.251, 4.608, 8.354]]}}, "run_times": ["melt and quench on the learned potential PET-MAD-S 1.6 (with VASP's single points, to correct its pressure), 6 runs (100 to 103 atoms): 5,307 to 13,793 s each on 4 vCPUs (AMD EPYC).", "r²SCAN+rVV10 relaxation in VASP, 6 runs (100 to 103 atoms): 647 to 2,402 s each on 16 vCPUs (AMD EPYC, Intel Xeon).", "r²SCAN response to a field in VASP, 4 runs (103 atoms): 2,523 to 3,669 s each on 16 vCPUs (AMD EPYC).", "r²SCAN+rVV10 force constants in VASP, 4 runs (103 atoms): 823 to 1,064 s each on 16 vCPUs (AMD EPYC).", "r²SCAN+rVV10 elastic constants in VASP, 6 runs (100 to 103 atoms): 1,241 to 3,061 s each on 16 vCPUs (AMD EPYC, Intel Xeon).", "HSE06 levels in VASP, 4 runs (103 atoms): 302 to 491 s each on 16 vCPUs (AMD EPYC).", "r²SCAN optical spectrum in VASP, 4 runs (103 atoms): 450 to 1,815 s each on 16 vCPUs (AMD EPYC).", "r²SCAN response to a field in VASP (again, by damped steps, as the Born charges had missed their sum rule) (103 atoms): 6,107 s on 16 vCPUs (AMD EPYC)."]}